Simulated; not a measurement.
{"formula": "NiSb2F12", "space_group": "P-1", "property": "lattice thermal conductivity", "of": {"temperature_K": 600}, "method": {"name": "the phonons' Boltzmann equation with three-phonon, four-phonon and isotope scattering but none by spins, and wave-like tunnelling between branches, on forces from r²SCAN+U+rVV10", "program": "The DFT code, phono3py 4.13 and FourPhonon 1.3, with our own scripts for the force constants", "known_error": "Our test against measurement left out runs that failed such a check."}, "notes": ["The crystal is taken as perfectly ordered, and any mixing of its elements on one kind of site, as in a solid solution, would usually lower the conductivity, and greatly if their masses differ widely.", "The forces are those of the antiferromagnetic state that was calculated, at 0 K. Heat that the spins carry is left out, and so is their scattering of phonons. That scattering would lower the lattice's part, above all where the spins are disordered. In our test at 300 K, MnF₂, MnO and MnTe, and NiO and Fe₂O₃ with a U, came out at 0.7 to 1.4 times their measured conductivities, but Cr₂O₃ at 3.4 times.", "An element's sites are numbered in the order in which the structure lists them.", "Wavevectors q are in the reciprocal axes of the conventional cell.", "The values leave out spin–orbit coupling.", "The remaining notes are on the crystal's structure and ground state.", "In our tests on five chlorides and bromides, the gap in r²SCAN with a U was up to 1.5 eV too narrow. We have tested no fluoride, whose gap may be several eV too narrow.", "r²SCAN+U+rVV10 can choose the wrong magnetic order, or give one to a crystal that really has none."], "caution": "Some of these results are doubtful; see the notes after them.", "structure": {"cell": {"a": 4.903, "b": 5.337, "c": 8.485, "alpha": 74.49, "beta": 89.78, "gamma": 62.97}, "sites": [["Ni", "1a", 0, 0, 0], ["Sb", "2i", 0.2624, 0.511, 0.7343], ["F", "2i", -0.0019, 0.7331, 0.8727], ["F", "2i", 0.0371, 0.2588, 0.4479], ["F", "2i", 0.0665, 0.2615, 0.8018], ["F", "2i", 0.4585, 0.7454, 0.0594], ["F", "2i", 0.4545, 0.7465, 0.7143], ["F", "2i", 0.4595, 0.7462, 0.3692]], "relaxed_in": "r²SCAN+U+rVV10 (U = 2.4 eV on Ni)", "starting_structure": "a guess, made by putting other elements into another crystal's structure, and relaxing or resizing it with learned potentials"}, "values": {"conductivity_W_per_m_K": null}, "ground_state": {"method": "r²SCAN+U+rVV10", "program": "dft", "energy_above_hull_meV_per_atom": 0, "magnetic_order": "antiferromagnetic"}, "notes_on_the_results": {"notes": ["The conductivity isn't settled, since much of the heat would pass by tunnelling between modes, which this method overestimates in a crystal of weakly bound layers, chains or molecules.", "The solution itself came to 1.11 W/(m K), as a mean over directions. That and the figures below may be far off, and count as no values. The force constants were fitted to the forces in 70 randomly displaced supercells, with Born charges found by perturbation theory with PBEsol+U, on the crystal as relaxed in that, with a U of 6.2 eV on Ni.", "By direction, the solution came to 1.18 W/(m K) along a, 1.32 along b and 0.83 along c, and its principal values are 0.78, 1.18 and 1.36. The lowest lies 3° from the normal to a and b. The lowest isn't settled, since much of it is tunnelling between modes, which this method overestimates across weakly bound layers or chains.", "The heat capacity is 3.09 MJ/(m³ K). In displacements as large as classical thermal motion's, the cubic forces are 23% of the harmonic ones. The strongest bonds set that figure, which says little of a loosely held atom. Over all the modes, most of which carry little heat, the phonons' widths are on average 7.0% of their frequencies, and would be 4.0% without four-phonon scattering. Four-phonon collisions make 26% of the scattering of those that carry the heat.", "Half of the heat is carried by phonons below 47 cm⁻¹, and nine tenths below 222, in a spectrum that reaches 722 and whose widest gap runs from 383 to 499. Half is carried by free paths of over 5.2 nm, in modes that hold 1.0% of the heat capacity. Half is carried by phonons that are faster than 1.9 km/s, and half by those that live longer than 2.5 ps. These medians follow whichever modes still carry the heat, so more scattering can raise them.", "By frequency, in steps of 50 cm⁻¹ from zero, the shares of the heat are 54, 29, 3, 3, 4, 2 and 1%, with 4% above 350. By branch, counted from the lowest at each wavevector, the first 6 carry 23, 29, 25, 3, 2 and 1%, and the other 39 together 17%.", "These are the 8 modes with the largest shares of the heat on this mesh of 495 wavevectors, each with its number of equivalent wavevectors, its frequency, speed and lifetime, and their joint share: branch 3 at q = (0, 1/9, 0), ×2, 32 cm⁻¹, 3.8 km/s, 8.4 ps, 2.7%; branch 3 at q = (1/11, 1/9, 0), ×2, 29 cm⁻¹, 3.7 km/s, 7.9 ps, 2.4%; branch 2 at q = (1/11, 0, 0), ×2, 16 cm⁻¹, 2.3 km/s, 17 ps, 1.9%; branch 2 at q = (1/11, 1/9, 0), ×2, 18 cm⁻¹, 2.4 km/s, 15 ps, 1.9%; branch 3 at q = (1/11, 0, 0), ×2, 24 cm⁻¹, 3.4 km/s, 7.9 ps, 1.9%; branch 2 at q = (0, 1/9, 0), ×2, 18 cm⁻¹, 2.3 km/s, 13 ps, 1.5%; branch 1 at q = (1/11, 0, 0), ×2, 15 cm⁻¹, 2.2 km/s, 13 ps, 1.3%; branch 1 at q = (1/11, 1/9, 0), ×2, 16 cm⁻¹, 2.1 km/s, 11 ps, 1.1%. The modes nearest Γ also stand for the longer waves that the mesh misses, so their shares, and those of the lowest frequencies, depend on the mesh. The four-phonon rates are sampled at random, so the lifetime and share of a mode that is scattered mostly that way can be far off.", "It would be 29% higher without four-phonon scattering, the same with one isotope of each element, and 1% lower by relaxation times, which treat every collision as resisting the flow. Tunnelling between modes gives 36% of it, or 0.40 W/(m K), which is left out of the shares of the heat above. Our own correction for the longest sound waves, which phono3py's mesh samples poorly, gives 8% of the conductivity. In grains of 100 nm, whose walls scatter every phonon, it is 1.04 W/(m K), or 94% as much. That includes 0.40 W/(m K) of tunnelling, which was calculated again with the walls' scattering added to the modes' widths. Of the heat in those grains, tunnelling aside, half is carried below 50 cm⁻¹ and nine tenths below 234, and the lowest three branches carry 75%. Tunnelling isn't calculated again for the mean values without four-phonon scattering and with one isotope of each element, but is held at 0.40 W/(m K).", "By the fitted force constants, the lowest optical mode at Γ is 81 cm⁻¹, with 53% of its kinetic energy on F (21% on F5) and 47% on Sb; and the lowest mode of the waves that double the cell, at q = (0, 0, 1/2), is 32 cm⁻¹, moving the atoms mostly along a, with 45% of its kinetic energy on Sb, 41% on F (11% on F4) and 13% on Ni. Under 40 cm⁻¹ the fit can be off by tens of cm⁻¹, and can hide a weak instability. A mode can be low because its atoms are heavy, so these shares needn't show which atom is held most loosely.", "At 600 K its phonons are strongly damped. Heat then also shifts their frequencies, which is left out, and can change the value by a third or more.", "A separate calculation of its harmonic spectrum, by frozen waves, found no imaginary mode at its own wavevectors."]}, "run_times": {"this_property": ["Drawing of randomly displaced supercells: 4 s on 4 vCPUs (AMD EPYC).", "r²SCAN+U+rVV10 single point, 74 runs (spin-polarised): from 19 s (90 atoms, 3 k-points) to 2.0 min (150 atoms, 8 k-points) on 16 vCPUs (AMD EPYC), summing to 59 min.", "PBEsol+U single point (30 atoms, 30 k-points, spin-polarised): 10 s on 16 vCPUs (AMD EPYC).", "PBEsol+U relaxation, 3 runs (30 atoms, spin-polarised): from 13 s (30 k-points, 2 steps) to 38 s (30 k-points, 11 steps) on 16 vCPUs (AMD EPYC), summing to 81 s.", "PBEsol+U single point with band energies, 2 runs (30 atoms, 96 k-points, spin-polarised): 32 s (bands at 22 k-points) and 43 s (bands at 69 k-points) on 16 vCPUs (AMD EPYC).", "PBEsol+U DFPT permittivity and Born charges with their ground state (30 atoms, 30 k-points, further k-points of its own for the field's response, spin-polarised): 54 s on 16 vCPUs (AMD EPYC).", "phono3py and FourPhonon, phonon Boltzmann transport with three-phonon scattering and randomly sampled four-phonon processes, after a fit of force constants to given forces (15 atoms, 495 three-phonon q-points): 9.1 min on 16 vCPUs (AMD EPYC).", "Together these used 19 vCPU-hours."]}}